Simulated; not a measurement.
{"formula": "NdCoO3", "space_group": "Pnma", "property": "electric field gradients and quadrupole couplings", "method": {"name": "r²SCAN+U (U = 2.3 eV on Co)", "program": "our DFT code", "known_error": "In our tests on 74 crystals, none a known magnet or with a U, 83 quadrupole couplings lay typically 10% from the measured ones, but small ones can be far off, and in four salts with nearly degenerate d orbitals Fe's Mössbauer splittings were mostly 1.6 to 3 times too large."}, "notes": ["The gradients are for atoms at rest. Vzz is the tensor's principal value of largest size. A coupling is the size of eQVzz/h, for the isotope's tabulated quadrupole moment Q (Stone, IAEA, INDC(NDS)-0833, 2021). A site's number counts its element's sites in the structure's order.", "Any hyperfine field from the 4f moments of Nd is left out.", "The remaining notes are on the crystal's structure and ground state.", "A real form can lie above another if it is made at high pressure or temperature. DFT can also misrank two forms, as r²SCAN puts rutile above anatase, and hcp Co above bcc.", "Nd is calculated as trivalent, with its 4f electrons held in the core, so their moment and levels are left out. Its PAW file is pslibrary's, regenerated with an added f projector that was set by agreement with VASP.", "In a compound of low-spin Fe, Co or Ni without moments, the gap in r²SCAN+U can be too wide as well as too narrow."], "caution": "The crystal's structure or ground state is in some doubt; see the notes after the results.", "structure": {"cell": {"a": 5.334, "b": 7.549, "c": 5.354}, "sites": [["Nd", "4c", 0.0349, 0.25, 0.4929], ["Co", "4a", 0, 0, 0], ["O", "4c", 0.4924, 0.25, 0.5703], ["O", "8d", 0.2185, 0.5379, 0.7187]], "relaxed_in": "r²SCAN+U (U = 2.3 eV on Co)", "starting_structure": "a calculated one from the Materials Project"}, "values": {"sites": {"Nd": {"Vzz_1e21_V_per_m2": null}, "Co": {"Vzz_1e21_V_per_m2": -0.54, "asymmetry": 0.4, "Vzz_axis": "at 47° to its shortest bond (to O)", "isotope": "59Co", "quadrupole_coupling_size_MHz": 5.46, "highest_NQR_line_MHz": 1.15}, "O1": {"Vzz_1e21_V_per_m2": 10.3, "asymmetry": 0.08, "isotope": "17O", "quadrupole_coupling_size_MHz": 6.38, "highest_NQR_line_MHz": 1.91}, "O2": {"Vzz_1e21_V_per_m2": 10.3, "asymmetry": 0.03, "isotope": "17O", "quadrupole_coupling_size_MHz": 6.36, "highest_NQR_line_MHz": 1.91}}}, "ground_state": {"method": "r²SCAN+U", "program": "our DFT code", "energy_above_hull_meV_per_atom": 7, "magnetic_order_without_4f_moments": "none"}, "notes_on_the_results": {"notes": ["In 10²¹ V/m², Vzz comes out as −11.2 (asymmetry 0.46) at Nd. That isn't given as a value, since the 4f electrons are frozen as a round shell, which leaves out their own gradient.", "By Löwdin's projections, Co's d orbitals hold 7.25 electrons, and dxy + dx²−y² − (dxz + dyz)/2 − dz² is −0.03, with z along the axis of Vzz. These counts move charge from anions to cations, so they compare only between sites with like neighbours, and to about 0.03 electron. A positive imbalance makes Vzz more positive, but uneven p orbitals, which aren't counted, often outweigh it.", "The remaining notes are on the crystal's structure and ground state.", "The crystal lies 7 meV per atom above another structure of this formula, one built by analogy with a form of LaCoO₃, in space group R-3c."]}, "run_times": {"this_property": ["Our DFT code, r²SCAN+U single point with electric field gradients (20 atoms, 200 k-points): 16 s on 4 vCPUs (AMD EPYC).", "Our DFT code, r²SCAN+U single point (20 atoms, 200 k-points): 38 s on 4 vCPUs (AMD EPYC).", "Together these used 3.6 vCPU-minutes."]}}